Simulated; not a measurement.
{"formula": "Ti4VN4", "space_group": "I4/m", "property": "optical response and colour of a metal", "method": {"name": "r²SCAN", "program": "dft", "known_error": "In our tests on 21 metals, its reflectance near 633 nm missed the measured one by 4 percentage points in the median, but by 19 to 28 in copper, TiN and AuAl₂, and in an earlier test by 38 in VN."}, "notes": ["The spectrum is that of independent particles, without local fields or spin–orbit coupling. The free electrons' damping isn't calculated, but taken as 0.1 eV. The transitions between bands are smeared by 0.1 eV, and their lifetimes, which would smooth peaks and dips, are left out.", "A reflectance is a flat surface's at normal incidence, and the colour is that of its mirror reflection in daylight. They and ε are means over polarisations. The film is free-standing and has that mean ε, and the sunlight is AM1.5G. The sphere is far smaller than the wavelength, and a value for a range is a mean over photon energy.", "These are the figures of the magnetic order that is given, and can change much with that order. The plasma energy and colour can be far off if the moments are false.", "The lowest plasmon is taken as the first energy at which ε₁ rises through zero with an ε₂ under 2, or under 5 if that zero is sharp. The strongest peak of energy loss can lie far higher. Over 8 eV ε₁ often grazes zero, so the plasmon can be many eV wide, and another zero could have counted. Its energy hasn't been tested against measurement.", "The remaining notes are on the crystal's structure and ground state.", "r²SCAN can give a metal moments that are too large, or that the real one lacks, and can choose the wrong order."], "structure": {"cell": {"a": 6.623, "c": 4.227}, "sites": [["Ti", "8h", 0.1902, 0.3905, 0], ["V", "2a", 0, 0, 0], ["N", "8h", 0.1007, 0.7, 0]], "relaxed_in": "r²SCAN", "starting_structure": "a calculated one from the Alexandria database"}, "values": {"unscreened_plasma_energy_of_free_electrons_eV": 3.57, "least_unscreened_plasma_energy_over_polarisations_eV": 3.51, "polarisation_of_plasmon_and_onset": "none, as they are those of the mean ε", "lowest_plasmon_eV": 13.35, "interband_onset_eV": null, "reflectance_percent": {"450 nm": 58, "550 nm": 60, "633 nm": 63, "650 nm": 63}, "permittivity_at_633_nm": {"ε1": -7.5, "ε2": 22}, "interband_ε2": {"0.5 eV": 72, "0.75 eV": 52, "1 eV": 41, "1.25 eV": 34, "1.5 eV": 29, "2 eV": 21, "3 eV": 9.4, "5 eV": 6.4}, "plasmonic_quality_−ε1/ε2_at_633_nm": 0.33, "colour_CIELAB": {"L*": 82, "a*": 2, "b*": 3, "C*": 3}, "sunlight_absorbed_by_an_opaque_piece_percent": 38, "daylight_through_a_10_nm_film_percent": 24, "width_of_hyperbolic_range_eV": 0.0, "absorption_of_a_small_sphere_in_water_um2_per_um3": {"400 to 700 nm": 19, "700 to 1350 nm": 4.3}, "mean_interband_ε2_from_800_to_2500_nm": 43}, "ground_state": {"method": "r²SCAN", "program": "dft", "energy_above_hull_meV_per_atom": 25, "magnetic_order": "ferromagnetic"}, "notes_on_the_results": {"notes": ["The free electrons' plasma energy is 3.57 eV (3.6 across c and 3.5 along c). The mean ε₁ first rises through zero at 4.07 eV, but with an ε₂ of 4.5 that is too damped to count as a plasmon. With such a loss a zero counts only if its width is under a fifth of its energy, and this one's width is 1.52 eV. The lowest zero that is sharp, or has little loss, is the plasmon at 13.35 eV.", "Up to 8 eV, the mean ε₂ of the transitions between bands has a local peak of 8.8 at 5.8 eV. It is already over 1 at 0.3 eV, the lowest energy that is looked at, so no onset is given. A clear window, in which it stays under 1 just above the plasmon, is looked for only where the plasmon lies under 5 eV.", "At 633 nm, depending on the polarisation, it reflects 66% across c and 58% along c, a contrast of 9 points by the unrounded values.", "Between 0.5 and 5 eV, a small sphere of it in water absorbs with its most prominent peak at 3.80 eV, where its cross-section for each volume is 63 μm² per μm³ and ε is −1.5 + 5.4i for the polarisation that absorbs most. The sphere's plasmon needs ε₁ near −3.5 and a small ε₂.", "From 0.63 eV to 1.94 eV, ε₁ is negative for one polarisation and positive for another, and that is the widest of several such stretches. But to count as hyperbolic it has to be larger in size than ε₂ in both, and no such range is 0.05 eV wide. Within that stretch it comes nearest at 1.14 eV, where ε is −13 + 41i across c and 11 + 33i along c."]}, "run_times": {"this_property": ["r²SCAN single point with independent-particle optics (9 atoms, 1,440 k-points, 720-point k-mesh for the optics, 100 bands, k·p interpolation between the k-points, spin-polarised): 40 s on 16 vCPUs (AMD EPYC)."]}}